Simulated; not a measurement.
{"formula": "Li", "space_group": "Im-3m", "property": "the elastic constants, and the bulk, shear and Young's moduli", "method": {"name": "small strains, starting from the crystal as relaxed in revPBE+D3", "program": "our DFT code", "run_in": "revPBE+D3", "as_run": ["Our DFT code strained the relaxed crystal, in revPBE+D3."], "by_quantity": ["elastic constant C₁₁, elastic constant C₁₂, elastic constant C₁₃, elastic constant C₃₃, elastic constant C₄₄, elastic constant C₆₆: revPBE+D3; from a calculation that gave no moduli"], "in_general": "The cell is strained slightly along each independent direction, its atoms are relaxed, and the elastic constants are read from the stresses, in the ground state's own method and magnetic order. The moduli are Hill's means for a dense polycrystal at 0 K. They say how a perfect crystal gives at first, and nothing of when it yields or breaks. Our DFT code, VASP or ABINIT gives the forces and stresses, and our own scripts fit the constants to them. Outside our DFT code they also relax the atoms, and they correct VASP's stress for its cutoff."}, "notes": ["Our DFT code strained the relaxed crystal, in revPBE+D3."], "caution": "Some of these results are doubtful; see the notes after them.", "structure": {"cell": {"a": 3.263}, "sites": [["Li", "2a", 0, 0, 0]], "relaxed_in": "revPBE+D3", "starting_structure": "a measured one from the Crystallography Open Database"}, "values": {"bulk_modulus_in_GPa": null, "shear_modulus_in_GPa": null, "Young's_modulus_in_GPa": null}, "notes_on_the_results": {"notes": ["Elastic constants in GPa (atoms relaxed under strains of about 2%): C₁₁ = 16.2, C₁₂ = 15.8, C₄₄ = 11.8.", "Hill's mean would give a bulk modulus of 15.9 GPa and a shear modulus of 3.8 GPa. Those may be far off, and don't count as results, since a strain in the proportions ε₁ = ε₂ = −0.5, ε₃ = 1 costs too little to tell whether the crystal is mechanically stable."]}, "run_times": {"this_calculation": ["Our DFT code, revPBE+D3 relaxation in a fixed cell for the elastic constants, 2 runs (1 atom, 29×29×29 k-mesh, 1 step): 4 s each on 4 vCPUs (AMD EPYC)."]}}